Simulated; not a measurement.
{"property": "migration barrier, by several methods", "host": "Al2O3", "host_structure": "θ-phase", "defect": "interstitial He", "charge": 0, "unpaired_electrons": 0, "definition": "The highest point of the lowest path that was found on which the guest can travel without end in at least one direction, counted from the defect's lowest form (a form is a relaxed local minimum), at a fixed charge and spin. As for diffusion in equilibrium, the path needn't pass through that form, though a guest that starts there has to get out of it first. The guest may take a host atom's site while that atom stays beside it (within 3.3 Å for the lowest form, unless the path has a lower one, and about 4.7 Å on the way, or 0.3 Å more in the larger cell). It leaves out the energy to form the defect, and any trapping at others. That path is r²SCAN's, for travel along [0 1 0]. Only this charge was tried. It needn't be the stable one at a given Fermi level.", "in_every_method": "The structures are r²SCAN's, in fixed supercells on the host's r²SCAN lattice, and the other methods' values are at those. A method shares the doubts of those that it builds on. There is no zero-point, thermal or spin–orbit term, and the two functionals have no added dispersion term. The values are for supercells with no spin polarisation, and a state with opposite moments on two parts of the defect can be lower.", "check_against_measurements": "The only measured barriers of interstitials in oxides were of H, Li and He in TiO₂, SnO₂ and In₂O₃. The methods agreed far better with each other than with those. The search can miss a lower form or path, which no later method would mend, and a measured barrier can include trapping or be along a harder direction.", "methods": [{"method": "r²SCAN", "program": "dft", "how": "Plane-wave PAW DFT, on the host's r²SCAN lattice, with the supercell fixed and all atoms free. Forms were relaxed from many starts and joined by climbing-image elastic bands, in r²SCAN at 420 eV, in 100 sites with one mean-value k-point. The search then went on from its low forms and hops in 240 sites with the Γ point. In all it took 84 relaxations and 45 bands in r²SCAN. r²SCAN's barrier is from single points on the deciding structures, at 520 eV with one mean-value k-point. Those runs were made earlier, and aren't among the times below.", "known_error": "It missed 5 measured barriers in oxides by 0.42 eV on average (at worst 1.16 too low).", "barrier_eV": 0.86}, {"method": "HSE06", "program": "dft", "how": "r²SCAN's value, plus the change from r²SCAN to HSE06 in self-consistent single points, in 100 sites at 520 eV with one mean-value k-point.", "known_error": "It missed 5 measured barriers in oxides by 0.44 eV on average (at worst 1.17 too low).", "barrier_eV": 0.81}, {"method": "RPA+ on r²SCAN's orbitals", "program": "dft", "how": "r²SCAN's value, plus the change from r²SCAN to exact exchange with random-phase correlation and a local short-range correction, evaluated once on r²SCAN's orbitals. That is for the whole cell of 100 sites at 500 eV, without the cores' correlation, at the one k-point (½, ½, 0).", "known_error": "It missed 5 measured barriers in oxides by 0.47 eV on average (at worst 1.16 too low). Another k-point moved its change by up to 0.24 eV in a test with a small gap, and by 0.03 or less in four others.", "barrier_eV": 0.87, "each_run_with_its_scf": ["8.4 minutes on 32 vCPUs, with 18 GiB", "9.1 minutes on 32 vCPUs, with 18 GiB"]}, {"method": "RPA+ on HSE06's orbitals", "program": "dft", "how": "HSE06's value, plus the change from HSE06 to exact exchange with random-phase correlation and a local short-range correction, evaluated once on HSE06's orbitals. That is for the whole cell of 100 sites at 500 eV, without the cores' correlation, at the one k-point (½, ½, 0).", "known_error": "It missed 5 measured barriers in oxides by 0.47 eV on average (at worst 1.16 too low). Other k-points moved its change by up to 0.05 eV in five hops in Si and Ge.", "barrier_eV": 0.86, "each_run_with_its_scf": ["13.7 minutes on 32 vCPUs, with 27 GiB", "13.4 minutes on 32 vCPUs, with 27 GiB"]}, {"method": "CCSD(T) embedded in RPA+", "program": "dft", "how": "The value in RPA+ on HSE06's orbitals, plus the change when coupled cluster with singles, doubles and perturbative triples replaces it for 50 electrons on and around 1 He, 6 O and 3 Al, in the same cell and at the same k-point. It keeps about 8 to 11 virtual natural orbitals for each occupied one, with an MP2 correction for more. The rest of the crystal stays in RPA+.", "known_error": "It missed 5 measured barriers in oxides by 0.46 eV on average (at worst 1.13 too low). A larger region or more virtual orbitals moved it by up to 0.03 eV in five simple closed-shell hops.", "barrier_eV": 0.88, "each_run_with_its_scf_and_rpa": ["28.4 minutes on 32 vCPUs, with 34 GiB", "30.1 minutes on 32 vCPUs, with 34 GiB"]}], "warnings_in_those_runs": {"correlation_precision": "With these settings, the correlated method runs partly below double precision."}, "structures": {"about": "r²SCAN's places in the smaller cell, in Å, of the atoms near the change, at the minimum and then at the saddle, where like atoms are paired by nearness. The saddle needn't lie beside the minimum, so the arrows needn't show a single hop, and an atom's periodic image may be nearer to the guest than the place that is shown. A star marks CCSD(T)'s region.", "unit_cell_ang": [[11.807, 0.0, 0.0], [0.0, 2.909, 0.0], [-1.365, 0.0, 5.451]], "supercell_ang": [[4.539, -7.273, 5.451], [-4.539, -7.273, -5.451], [2.729, 0.0, -10.903]], "atoms": ["He* 0.00 0.00 0.00 → 0.51 0.74 0.71", "O* 1.92 0.00 0.14 → 2.07 -0.09 0.09", "O* -0.75 1.48 1.32 → -1.06 1.54 1.36", "Al* -1.15 1.47 -0.40 → -1.20 1.49 -0.40", "Al* -1.15 -1.47 -0.40 → -1.12 -1.44 -0.40", "O* -0.75 -1.48 1.32 → -0.72 -1.41 1.30", "O* 0.19 1.46 -1.62 → 0.20 1.42 -1.56", "O* 0.19 -1.46 -1.62 → 0.21 -1.44 -1.60", "Al* 2.18 0.00 1.86 → 2.21 -0.04 1.85", "O* -2.09 0.00 -0.69 → -2.07 0.00 -0.70", "O 0.82 0.00 3.06 → 0.82 0.03 3.01", "Al 2.07 1.46 -1.01 → 2.10 1.42 -1.03", "Al -1.03 0.00 2.46 → -1.09 0.03 2.47", "O 1.73 2.90 0.14 → 1.74 2.86 0.15", "Al 2.07 -1.47 -1.01 → 2.10 -1.51 -1.02", "Al 2.12 2.91 1.85 → 2.13 2.90 1.85", "Al 0.36 0.00 -2.99 → 0.36 -0.02 -2.96", "O 3.07 1.47 2.16 → 3.08 1.45 2.15", "O 0.81 2.90 3.08 → 0.80 2.89 3.05", "O 2.19 0.00 -2.37 → 2.20 0.00 -2.39", "Al -1.03 2.91 2.45 → -1.09 2.96 2.48"]}, "run_times": ["r²SCAN single point, in the DFT code, 2 runs (101 atoms): 8 s each on 16 vCPUs (AMD EPYC).", "HSE06 single point, in the DFT code, 2 runs (101 atoms): 49 to 50 s each on 16 vCPUs (AMD EPYC).", "RPA+ single point on r²SCAN's orbitals, in the DFT code, 2 runs (101 atoms): 507 to 545 s each on 32 vCPUs (AMD EPYC).", "RPA+ single point on HSE06's orbitals, in the DFT code, 2 runs (101 atoms): 803 to 826 s each on 32 vCPUs (AMD EPYC).", "CCSD(T) within RPA+ single point on HSE06's orbitals, in the DFT code, 2 runs (101 atoms): 1,706 to 1,807 s each on 32 vCPUs (AMD EPYC)."]}